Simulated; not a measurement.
{"formula": "Pt2ZrIn", "space_group": "Pmmn", "property": "relaxed structure and formation energy", "method": {"name": "r²SCAN", "program": "our DFT code", "known_error": "On alloys and other crystals with few anions or none in our tests, it missed measured formation enthalpies by 0.05 eV per atom and volumes by 1.5% on average. Its competing phases and elements may have used any of our builds. Put on one zero, their energies agreed within 0.13 meV per atom in nine of ten, but about one magnetic run in fifty ended in another state."}, "notes": ["A learned potential took the relaxation's first steps, and DFT finished it. No distortion of lower symmetry was looked for, except any that an order of spins or orbitals brings, so the crystal may be unstable against one.", "The values with spin–orbit coupling rest on a further run, with no atom moved. All the others leave it out. In our tests on six compounds, our DFT code and VASP differed by 0.01 eV per atom on average in the coupling's effect on the formation energy.", "The hull is built from a list of measured and predicted phases of these elements, in the same method. Most of those were relaxed by a learned potential and then loosely by DFT, which in a few left the potential's cell as it was.", "In our tests the cohesive energies of 22 transition metals missed by 0.4 eV per atom on average, and a compound carries its elements' errors in proportion.", "The states at the Fermi level are averaged over about 0.1 eV.", "The formation energy is relative to fcc Pt, ω-Zr (lower in r²SCAN than its usual form) and tetragonal In."], "caution": "Some of these results are doubtful; see the notes after them.", "values": {"formation_energy_eV_per_atom": -0.911, "energy_above_hull_meV_per_atom": 57, "cohesive_energy_eV_per_atom": 5.77, "band_gap_eV": 0.0, "states_at_fermi_level_per_eV_per_atom": 0.56, "unenhanced_sommerfeld_coefficient_mJ_per_K2_per_mol_of_atoms": 1.33, "density_g_per_cm3": 13.86, "volume_Å3_per_atom": 17.86, "magnetic_order": "none", "formation_energy_with_spin_orbit_eV_per_atom": -0.885, "band_gap_with_spin_orbit_eV": 0.0, "states_at_fermi_level_with_spin_orbit_per_eV_per_atom": 0.54, "dimensions_of_bonding": 3, "is_polar": false, "nearest_neighbours_Å": {"Pt–In": 2.83, "Pt–Zr": 2.86}, "neighbours": {"Pt": "4 In (1 at 2.83, 2 at 2.90 and 1 at 2.92 Å), 4 Zr (1 at 2.86, 2 at 2.89 and 1 at 2.91 Å) and 4 Pt (1 at 2.94, 1 at 2.98 and 2 at 3.15 Å) [anticuboctahedron]", "Zr": "8 Pt (2 at 2.86, 4 at 2.89 and 2 at 2.91 Å) and 4 In (2 at 2.96 and 2 at 3.19 Å) [anticuboctahedron]", "In": "8 Pt (2 at 2.83, 4 at 2.90 and 2 at 2.92 Å) and 4 Zr (2 at 2.96 and 2 at 3.19 Å) [anticuboctahedron]"}, "lowest_mixture_of_other_formulas": [{"formula": "Zr2Pt2In", "space_group": "P4_2/mnm", "share_of_atoms": 0.417, "formation_energy_eV_per_atom": -1.063, "structure_is_from": "our own calculations"}, {"formula": "ZrPt3", "space_group": "P6_3/mmc", "share_of_atoms": 0.333, "formation_energy_eV_per_atom": -1.119, "structure_is_from": "the Materials Project"}, {"formula": "PtIn2", "space_group": "Fm-3m", "share_of_atoms": 0.25, "formation_energy_eV_per_atom": -0.608, "structure_is_from": "the Materials Project"}], "energy_above_that_mixture_meV_per_atom": 57}, "structure": {"origin_choice": 2, "cell": {"a": 4.891, "b": 5.917, "c": 4.937}, "sites": [["Pt", "4e", 0.25, 0.5016, 0.2005], ["Zr", "2a", 0.25, 0.25, 0.7058], ["In", "2b", 0.25, 0.75, 0.7104]], "relaxed_in": "r²SCAN", "before_relaxation": {"source": "a calculated one from the Alexandria database", "space_group": "Pmmn", "origin_choice": 2, "cell": {"a": 4.801, "b": 6.356, "c": 4.82}, "sites": [["Pt", "4e", 0.25, 0.5014, 0.2067], ["Zr", "2a", 0.25, 0.25, 0.7166], ["In", "2b", 0.25, 0.75, 0.7172]]}}, "notes_on_the_results": {"notes": ["Another structure of this formula, one from the Materials Project in space group Fm-3m, is level with the crystal, and has nearly the same volume.", "No lower state came from starting with parallel or opposed spins."]}, "run_times": {"relaxation_and_ground_state": ["The learned potential PET-MAD, first guess at the structure, which DFT may not use (8 atoms): 11 s on 4 vCPUs (AMD EPYC).", "Our DFT code, r²SCAN single point, 10 runs (8 atoms): from 5 s (216 k-points, light settings) to 17 s (200 k-points, spin-polarised, light settings) on 4 vCPUs, summing to 1.8 min.", "Our DFT code, r²SCAN single point, 4 runs (16 atoms, spin-polarised, light settings): from 11 s (120 k-points) to 19 s (108 k-points) on 16 vCPUs, summing to 62 s.", "Our DFT code, r²SCAN relaxation (8 atoms, 256 k-points, 8 steps): 12 s on 16 vCPUs (Intel Xeon).", "Our DFT code, r²SCAN single point with band energies (8 atoms, 300 k-points, bands at 264 k-points): 10 s on 16 vCPUs (Intel Xeon).", "Our DFT code, r²SCAN single point with density of states (8 atoms, 180 k-points, 1,440-point k-mesh for the density of states): 11 s on 16 vCPUs (Intel Xeon).", "Our DFT code, r²SCAN+SOC single point with density of states (8 atoms, 180 k-points, 1,440-point k-mesh for the density of states): 53 s on 16 vCPUs (Intel Xeon).", "Together these used 47 vCPU-minutes."]}}